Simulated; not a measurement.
{"formula": "SrS2O6", "space_group": "R3", "property": "Raman spectrum", "method": {"name": "harmonic modes at Γ, from force constants by displacements in r²SCAN+rVV10, and Born charges and Raman tensors by perturbation theory in r²SCAN, with Placzek's formula for a powder's areas at 532 nm and 300 K, off resonance", "program": "The DFT code, with our own scripts for the modes, their symmetries and their areas", "known_error": "In our tests on 40 insulators, half of 110 measured Raman lines were met within 1.4%, and nine in ten within 7%; the line of largest area was the one that is measured strongest in 8 of 10 crystals (whose spectra we took from memory), and no efficiency was set against a measured one."}, "notes": ["Strongest means of largest area. Widths aren't calculated, and a narrow line may stand taller.", "Only a few kinds of bond are examined in naming a mode's motion, so it may also stretch others.", "Stability away from Γ wasn't calculated.", "The remaining notes are on the crystal's structure and ground state.", "The gap in r²SCAN+rVV10 is typically 20 to 30% too narrow, by our tests."], "values": {"lines_allowed_by_symmetry": 16, "strongest_line_cm-1": 314, "strongest_line_percent_of_area": 35, "strongest_line_efficiency_1e-9_per_cm_per_sr": 90, "total_efficiency_1e-9_per_cm_per_sr": 250, "lines": [{"frequency_cm-1": 81, "symmetry": "A", "area_percent_of_strongest": "<1", "kinetic_energy_and_motion": "O 80%, Sr 16%; turns SO₃ groups"}, {"frequency_cm-1": 95, "symmetry": "A", "area_percent_of_strongest": 5, "kinetic_energy_and_motion": "O 99%; turns SO₃ groups"}, {"frequency_cm-1": 139, "symmetry": "E", "area_percent_of_strongest": 3, "kinetic_energy_and_motion": "O 75%, S 19%; shifts SO₃ groups"}, {"frequency_cm-1": 161, "symmetry": "A", "area_percent_of_strongest": "<1", "kinetic_energy_and_motion": "Sr 47%, O 36%, S 17%"}, {"frequency_cm-1": 175, "symmetry": "E", "area_percent_of_strongest": 5, "kinetic_energy_and_motion": "Sr 54%, O 31%"}, {"frequency_cm-1": 250, "symmetry": "E", "area_percent_of_strongest": 6, "kinetic_energy_and_motion": "O 95%; turns SO₃ groups"}, {"frequency_cm-1": 314, "symmetry": "A", "area_percent_of_strongest": 100, "kinetic_energy_and_motion": "O 74%, S 26%; shifts SO₃ groups"}, {"frequency_cm-1": 326, "symmetry": "E", "area_percent_of_strongest": 41, "kinetic_energy_and_motion": "O 88%; turns SO₃ groups"}, {"frequency_cm-1": 502, "symmetry": "E", "area_percent_of_strongest": 8, "kinetic_energy_and_motion": "O 84%, S 15%; bends SO₃ groups"}, {"frequency_cm-1": 535, "symmetry": "E", "area_percent_of_strongest": 10, "kinetic_energy_and_motion": "O 76%, S 24%; bends SO₃ groups"}, {"frequency_cm-1": 571, "symmetry": "A", "area_percent_of_strongest": "<1", "kinetic_energy_and_motion": "O 51%, S 48%; bends SO₃ groups"}, {"frequency_cm-1": 702, "symmetry": "A", "area_percent_of_strongest": 18, "kinetic_energy_and_motion": "S 53%, O 47%; bends SO₃ groups"}, {"frequency_cm-1": 985, "symmetry": "A", "area_percent_of_strongest": "<1", "kinetic_energy_and_motion": "O 95%; stretches S–O symmetrically"}, {"frequency_cm-1": 1093, "symmetry": "A", "area_percent_of_strongest": 63, "kinetic_energy_and_motion": "O 80%, S 20%; stretches S–O symmetrically"}, {"frequency_cm-1": 1217, "symmetry": "E", "area_percent_of_strongest": 12, "kinetic_energy_and_motion": "O 55%, S 45%; stretches S–O antisymmetrically"}, {"frequency_cm-1": 1229, "symmetry": "E", "area_percent_of_strongest": 10, "kinetic_energy_and_motion": "O 56%, S 44%; stretches S–O antisymmetrically"}], "optical_modes_by_where_symmetry_allows_them": {"Raman and infrared": "8A + 8E"}, "mean_electronic_permittivity": 2.17}, "structure": {"cell": {"a": 5.883, "c": 16.484}, "sites": [["Sr", "3a", 0, 0, 0], ["S", "3a", 0, 0, 0.2676], ["S", "3a", 0, 0, 0.3981], ["O", "9b", 0.1297, 0.4009, 0.0859], ["O", "9b", 0.1393, 0.7419, 0.9128]], "relaxed_in": "r²SCAN+rVV10", "starting_structure": "a calculated one from the Alexandria database"}, "ground_state": {"method": "r²SCAN+rVV10", "program": "dft", "energy_above_hull_meV_per_atom": 138, "magnetic_order": "none"}, "notes_on_the_results": {"notes": ["In the vibration at 314 cm⁻¹, with the largest move of an atom taken as 0.1 Å, the first-order changes of length include +0.15 Å for S–S (2.15 Å long) and +0.06 Å for Sr–O (2.51 to 2.52 Å long).", "For the three strongest lines, the sites with at least 15% of the kinetic energy are: O2 (37%) and O1 (36%) in the A line at 314 cm⁻¹; O2 (41%) and O1 (39%) in the A line at 1093 cm⁻¹; O1 (44%) and O2 (43%) in the E line at 326 cm⁻¹. An element's sites are numbered in the structure's order.", "Polar modes are given at their transverse frequencies, with only the Raman area that is scattered within about 15 cm⁻¹ of those. Their longitudinal and oblique waves scatter at other frequencies, up to 1300 cm⁻¹, and are left out of the lines, the total and the shares."]}, "run_times": {"this_property": ["r²SCAN+rVV10 finite-difference Γ-point phonons with their ground state (9 atoms, 4×4×4 k-mesh): 30 s on 16 vCPUs (Intel Xeon).", "r²SCAN DFPT permittivity and Born charges with their ground state (9 atoms, 4×4×4 k-mesh, further k-points of its own for the field's response): 9 s on 16 vCPUs (Intel Xeon).", "r²SCAN DFPT Raman tensors and χ⁽²⁾ with their ground state (9 atoms, 3×3×3 k-mesh, further k-points of its own for the field's response): 23 s on 16 vCPUs (Intel Xeon).", "Together these used 17 vCPU-minutes."]}}